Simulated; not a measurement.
{"formula": "SrLa2GeN4", "space_group": "Cmcm", "property": "elastic stiffness", "method": {"name": "r²SCAN, from the stresses under strains of about 1% with the atoms relaxed, at 0 K", "program": "dft", "known_error": "In our tests of r²SCAN on semiconductors and insulators without moments, the bulk modulus was typically 6% from the measured one (167 crystals), and the shear modulus 4%, mostly too high (57)."}, "notes": ["The constants are the independent ones, in Voigt's notation, with x along a and y in the plane of a and b.", "The first three moduli are a polycrystal's, as Hill's means of Reuss's and Voigt's bounds, and they give the sound speeds and the Debye temperature. The hydrostatic bulk modulus is a single crystal's, in the limit of zero pressure. The minimum conductivity is Cahill's estimate of what vibrations alone would carry in the same solid fully disordered, at high temperature, and isn't the crystal's.", "An elastically stable crystal can still have unstable vibrations."], "structure": {"cell": {"a": 3.573, "b": 12.433, "c": 12.392}, "sites": [["Sr", "4c", 0, 0.0954, 0.25], ["La", "8f", 0, 0.3698, 0.041], ["Ge", "4c", 0, 0.8173, 0.25], ["N", "4a", 0, 0, 0], ["N", "4c", 0, 0.4093, 0.25], ["N", "8f", 0, 0.266, 0.6287]], "relaxed_in": "r²SCAN", "starting_structure": "a calculated one from the Alexandria database"}, "values": {"bulk_modulus_GPa": 108, "shear_modulus_GPa": 49.5, "young_modulus_GPa": 129, "poisson_ratio": 0.3, "elastically_stable": true, "elastic_constants_GPa": {"C11": 178, "C12": 59.7, "C13": 63.0, "C22": 176, "C23": 75.1, "C33": 233, "C44": 41.0, "C55": 61.4, "C66": 28.8}, "density_g_per_cm3": 5.96, "hydrostatic_bulk_modulus_GPa": 107, "bulk_modulus_bounds_GPa": [107, 109], "shear_modulus_bounds_GPa": [46.8, 52.2], "universal_anisotropy_index": 0.59, "bulk_over_shear_modulus": 2.18, "young_moduli_along_x_y_z_GPa": [150, 142, 192], "linear_compressibilities_along_x_y_z_per_TPa": [3.68, 3.51, 2.16], "longitudinal_sound_speed_km_per_s": 5.4, "transverse_sound_speed_km_per_s": 2.88, "mean_sound_speed_km_per_s": 3.22, "debye_temperature_K": 371, "minimum_lattice_thermal_conductivity_W_per_m_K": 0.93}, "ground_state": {"method": "r²SCAN", "program": "dft", "energy_above_hull_meV_per_atom": 95, "magnetic_order": "none"}, "notes_on_the_results": {"notes": ["The remaining notes are on the crystal's structure and ground state.", "At its size, the gap in r²SCAN is typically 20 to 40% too narrow, by our tests, and can be under half the real one."]}, "run_times": {"this_property": ["r²SCAN relaxation in a fixed cell for the elastic constants, 7 runs (16 atoms, 192 k-points): from 19 s (3 steps) to 60 s (5 steps) on 16 vCPUs (Intel Xeon), summing to 4.8 min.", "r²SCAN single point for the elastic constants (16 atoms, 192 k-points): 39 s on 4 vCPUs (Intel Xeon).", "Together these used 79 vCPU-minutes."]}}